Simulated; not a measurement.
{"formula": "CaYIr", "space_group": "C2/m", "property": "plasma frequency and Fermi velocity", "method": {"name": "r²SCAN", "program": "The DFT code and BoltzTraP2 26.3.1", "known_error": "In our tests on 28 metals, its plasma frequencies missed the measured ones by 13% in the median and were mostly too high, most of all in the magnets Fe and FeSn, at 1.7 and 2.6 times the measured."}, "notes": ["BoltzTraP2 interpolated the bands from 357 irreducible k-points. The sums over the Fermi surface are at 300 K, without spin–orbit coupling. The plasma frequency is Drude's, unscreened. All electrons are taken to have one mean free path λ, which isn't calculated. Correlations that make electrons heavier are left out."], "values": {"plasma_frequency_eV": 2.97, "rms_fermi_velocity_1e5_m_per_s": 3.8, "resistivity_times_mean_free_path_1e-16_ohm_m2": 23.0, "lowest_plasma_frequency_eV": 2.62, "highest_plasma_frequency_eV": 3.45, "resistivity_times_mean_free_path_along_best_axis_1e-16_ohm_m2": 18.4, "resistivity_times_mean_free_path_along_worst_axis_1e-16_ohm_m2": 27.2}, "structure": {"cell": {"a": 11.946, "b": 4.099, "c": 8.126, "beta": 126.6}, "sites": [["Ca", "4i", 0.0767, 0, 0.365], ["Y", "4i", 0.3118, 0, 0.908], ["Ir", "4i", 0.3776, 0, 0.3145]], "relaxed_in": "r²SCAN", "starting_structure": "a calculated one from the Alexandria database"}, "ground_state": {"method": "r²SCAN", "program": "dft", "energy_above_hull_meV_per_atom": 62, "magnetic_order": "none"}, "notes_on_the_results": {"notes": ["The plasma frequency is 3.45 eV at 7° from the normal to the bc plane, 2.77 at 7° from c and 2.62 along b, with a root mean square of 2.97. On their own k-mesh, these sums have 0.62 states per eV and atom at the Fermi level.", "The resistivity times λ is 18.4 × 10⁻¹⁶ Ω m² at 10° from the normal to the bc plane, 25.6 along b and 27.2 at 10° from c, with a harmonic mean of 23.0."]}, "run_times": {"this_property": ["r²SCAN single point with band energies (6 atoms, 300 k-points, bands at 128 k-points): 13 s on 4 vCPUs (AMD EPYC).", "r²SCAN single point with band energies, 2 runs (6 atoms, 300 k-points): 11 s (bands at 357 k-points) and 11 s (bands at 320 k-points) on 16 vCPUs (AMD EPYC).", "BoltzTraP2, band interpolation and Boltzmann transport, 2 runs (6 atoms, 4 bands): 3 s (128 irreducible k-points) and 3 s (357 irreducible k-points) on 4 vCPUs (AMD EPYC).", "Together these used 7.1 vCPU-minutes."]}}